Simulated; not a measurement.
{"formula": "CsSbP2S7", "space_group": "C2", "property": "spin–orbit splittings at the band edges", "method": {"name": "r²SCAN with spin–orbit coupling", "program": "dft", "known_error": "In our tests on 11 semiconductors with no atom heavier than tellurium, r²SCAN's split-off energies were typically 5% under the measured ones (in Carrier and Wei, arXiv:cond-mat/0403409), while its gaps are usually too narrow, and its spin splittings have had only one test against measurement (Sakano et al., arXiv:1205.3005)."}, "notes": ["The bands, and so the gap, were made self-consistent with spin–orbit coupling, with no atom moved.", "Coordinates of k are in the reciprocal axes of the conventional cell.", "The remaining notes are on the crystal's structure and ground state.", "The gap in r²SCAN+rVV10 is typically 20 to 30% too narrow, by our tests."], "structure": {"cell": {"a": 8.997, "b": 10.093, "c": 6.519, "beta": 98.73}, "sites": [["Cs", "2a", 0, 0, 0], ["Sb", "2b", 0, 0.6209, 0.5], ["P", "4c", 0.1892, 0.2705, 0.5975], ["S", "2b", 0, 0.1431, 0.5], ["S", "4c", 0.1262, 0.4247, 0.7607], ["S", "4c", 0.1766, 0.6532, 0.199], ["S", "4c", 0.2138, 0.8076, 0.6558]], "relaxed_in": "r²SCAN+rVV10", "starting_structure": "a calculated one from the Open Quantum Materials Database"}, "values": {"r²SCAN_gap_without_the_coupling_eV": 2.27, "r²SCAN_gap_with_the_coupling_eV": 2.19, "valence_top_at": "near k = (0.75, 0, 0.17)", "conduction_bottom_at": "near k = (0.5, 0.35, −0.47)", "valence_spin_splitting_meV": 12, "conduction_spin_splitting_meV": 48, "conduction_spin_splitting_coefficient_α_eV_Å": 0.3}, "ground_state": {"method": "r²SCAN+rVV10", "program": "dft", "energy_above_hull_meV_per_atom": 4, "magnetic_order": "none"}, "notes_on_the_results": {"notes": ["Without the coupling, neither edge is a threefold level that lies clear of the other bands, so no split-off energy is given.", "Spins at the valence edge: the band's two branches lie 12 meV apart, with their spins along [3 0 1]. The edge is a valley away from the k-points at which time reversal makes them meet, so it has no linear coefficient.", "Spins at the conduction edge: the band's two branches lie 48 meV apart. The edge lies 0.094 Å⁻¹ from the zone-boundary point k = (0.5, 0.5, −0.5), where time reversal makes them meet, and 15 meV lower than the band there. Near that point they part by 2αk, with a linear coefficient α of 0.30 eV Å roughly along [1 −3 3], 0.12 roughly along [1 1 2], and next to nothing at right angles to both. The spins mix Rashba's pattern with Dresselhaus's. Their component along any one axis makes up at most 89% of their squared length, with each direction of k weighted by its splitting squared. The points that are equivalent to it, or nearly, have other axes, and over them all the share is 76%. Rashba's pattern makes up 16% of the spins' squared length, with the same weights."]}, "run_times": {"this_property": ["r²SCAN single point, 2 runs (11 atoms): 11 s (36 k-points) and 39 s (144 k-points) on 4 vCPUs (Intel Xeon).", "r²SCAN single point with band energies (11 atoms, 36 k-points, bands at 88 k-points): 12 s on 16 vCPUs (Intel Xeon).", "r²SCAN single point with band energies, 2 runs (11 atoms, 36 k-points): 20 s (bands at 25 k-points) and 39 s (bands at 56 k-points) on 4 vCPUs (Intel Xeon).", "r²SCAN+SOC single point with band energies (11 atoms, 36 k-points, with a search for the band edges over many further k-points): 18 s on 16 vCPUs (AMD EPYC).", "Together these used 15 vCPU-minutes."]}}